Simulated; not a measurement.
{"formula": "Ba2CdCl6", "space_group": "P2_1/c", "property": "effective masses", "method": {"name": "r²SCAN+rVV10 without spin–orbit coupling or phonons, as the bare bands' conductivity masses, averaged over each edge's carriers at 300 K", "program": "The DFT code and BoltzTraP2 26.3.1", "known_error": "We have no test on bands as narrow as its holes', whose masses depend strongly on the functional, and whose real carriers often hop as small polarons, while in our tests the electrons' masses of 12 semiconductors were 8% off HSE06's."}, "notes": ["A carrier's mass is the harmonic mean over directions.", "The distance to the next band is the least at one k-point, among the states within 0.1 eV of the edge.", "The remaining notes are on the crystal's structure and ground state.", "The gap of a halide in r²SCAN+rVV10 is typically 25 to 35% too narrow, by our tests."], "values": {"electron_mass_mₑ": 0.67, "electron_masses_by_direction_mₑ": {"along b": 0.62, "at 15° from c": 0.65, "at 15° from the normal to the bc plane": 0.74}, "electron_density_of_states_mass_mₑ": 0.63, "effective_density_of_conduction_states_at_300_K_per_cm3": 1.3e+19, "conduction_bottom_at": "Γ", "distance_to_the_next_conduction_band_eV": 0.61, "hole_mass_mₑ": 6.5, "hole_masses_by_direction_mₑ": {"at 14° from c": 3.8, "at 14° from the normal to the bc plane": 9.8, "along b": 10}, "hole_density_of_states_mass_mₑ": 10, "effective_density_of_valence_states_at_300_K_per_cm3": 7.9e+20, "valence_top_at": "Γ", "distance_to_the_next_valence_band_eV": 0.0}, "structure": {"cell": {"a": 6.513, "b": 8.124, "c": 11.405, "beta": 122.7}, "sites": [["Ba", "4e", 0.2893, 0.1084, 0.7399], ["Cd", "2a", 0, 0, 0], ["Cl", "4e", 0.1663, 0.0251, 0.2613], ["Cl", "4e", 0.2057, 0.7014, 0.0525], ["Cl", "4e", 0.3869, 0.1639, 0.0493]], "relaxed_in": "r²SCAN+rVV10", "starting_structure": "a calculated one from the Alexandria database"}, "ground_state": {"method": "r²SCAN+rVV10", "program": "dft", "energy_above_hull_meV_per_atom": 12, "magnetic_order": "none"}, "run_times": {"this_property": ["r²SCAN+rVV10 single point with band energies, 5 runs (18 atoms, 24 k-points): from 5 s (bands at 38 k-points) to 43 s (bands at 320 k-points) on 16 vCPUs, summing to 2.2 min.", "BoltzTraP2, band interpolation and Boltzmann transport (18 atoms, 10 bands, 486 irreducible k-points): 8 s on 4 vCPUs (AMD EPYC).", "Together these used 36 vCPU-minutes."]}}